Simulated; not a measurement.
{"formula": "Gd11Ni4In9", "space_group": "Cmmm", "property": "magnetic ground state among collinear orders", "method": {"name": "r²SCAN", "program": "dft", "known_error": "On compounds whose moments are Gd's in our tests, it told rightly whether a magnet has a net moment or is an antiferromagnet in 74 of 88, and gave a net moment to 14 of the 68 antiferromagnets. Its competing phases and elements may have used any of our builds. Put on one zero, their energies agreed within 0.13 meV per atom in nine of ten, but about one magnetic run in fifty ended in another state."}, "notes": ["The moments are spins alone, and a site's is that within a sphere whose radius is about 0.4 of its atom's shortest bond.", "A label such as Gd1 counts that element's sites, in the structure's order.", "The polarisation is averaged over about 0.1 eV.", "r²SCAN can choose the wrong magnetic order in a metal."], "caution": "Some of these results are doubtful; see the notes after them.", "structure": {"cell": {"a": 14.54, "b": 21.809, "c": 3.657}, "sites": [["Gd", "2a", 0, 0, 0], ["Gd", "4g", 0.3142, 0, 0], ["Gd", "4i", 0, 0.158, 0], ["Gd", "4i", 0, 0.3753, 0], ["Gd", "8p", 0.246, 0.1695, 0], ["Ni", "8q", 0.1529, 0.3981, 0.5], ["In", "2c", 0.5, 0, 0.5], ["In", "8q", 0.103, 0.2648, 0.5], ["In", "8q", 0.1512, 0.0698, 0.5]], "relaxed_in": "r²SCAN", "starting_structure": "a calculated one from the Materials Project"}, "values": {"magnetic_order": "ferrimagnetic", "kind_of_order_is_decided_in_this_method": false, "net_moment_μB_per_formula_unit": 23.08, "magnetisation_T": 0.46, "site_moments_μB": {"Gd1": 7.34, "Gd2": -7.11, "Gd3": 7.44, "Gd4": -7.1, "Gd5": 7.1, "In1": 0.03, "In2": -0.04, "In3": -0.04}, "spin_polarisation_at_fermi_level_percent": 14, "list_of_orders": [{"order": "the ground state's order (spins opposed in none of the Gd1–Gd3 pairs at 3.45 Å, all of the Gd4–Gd5 pairs at 3.82 Å and all of the Gd2–Gd5 pairs at 3.83 Å)", "energy_meV_per_magnetic_atom": -4.7}, {"order": "spins opposed in none of the Gd1–Gd3 pairs at 3.45 Å, half of the Gd4–Gd5 pairs at 3.82 Å and all of the Gd2–Gd5 pairs at 3.83 Å", "energy_meV_per_magnetic_atom": -3.9}, {"order": "spins opposed in none of the Gd1–Gd3 pairs at 3.45 Å, all of the Gd4–Gd5 pairs at 3.82 Å and half of the Gd2–Gd5 pairs at 3.83 Å", "energy_meV_per_magnetic_atom": -2.8}, {"order": "parallel spins", "energy_meV_per_magnetic_atom": 0}, {"order": "spins opposed in all of the Gd1–Gd3 pairs at 3.45 Å, all of the Gd4–Gd5 pairs at 3.82 Å and all of the Gd2–Gd5 pairs at 3.83 Å", "energy_meV_per_magnetic_atom": 2.8}]}, "measured": ["The measured magnetic order of its Gd atoms is ferrimagnetic, at low temperature (Provino et al., Acta Materialia, 2014).", "A real order can be non-collinear, or repeat over a longer distance than any of the few arrangements that are calculated."], "ground_state": {"method": "r²SCAN", "program": "dft", "energy_above_hull_meV_per_atom": 0}, "notes_on_the_results": {"notes": ["By their coarse meshes of k-points, the list's energies can be several meV off.", "The magnetic order is undecided, since the lowest states are too close to rank with confidence. One of them has a net moment of 37.6 μB per formula unit, and the values are for another. Spins are parallel out to 3.66 Å, and opposed in all of the Gd4–Gd5 pairs at 3.82 Å and in all of the Gd2–Gd5 pairs at 3.83 Å.", "This is the lowest state found from 89 collinear starts. The list's distances and energies, per Gd, are from rougher runs with fewer k-points, on the structure relaxed from parallel spins. With the full k-points, and relaxed only where that promised a gain, this state lies 4.6 meV per Gd below parallel spins. Relaxing this order promised next to no gain, so its structure is the one to which the parallel start relaxed. The list leaves out further states, from −1.9 up."]}}